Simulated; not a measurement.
{"formula": "Dy2O3", "space_group": "Ia-3", "property": "a dopant's or impurity's charge states, levels and formation energy", "of": {"defect": "In on Dy's site", "site": ["Dy", "8a", 0, 0, 0]}, "series": ["Guests on Dy's site in Dy2O3 (Ia-3)", "In on Dy's site in different crystals"], "results": {"r²SCAN": {"method": {"name": "r²SCAN supercell at one k-point, searched from several starting structures in PBEsol, corrected for its size, and set against HSE06's band edges, with the energies of the states that are stable or nearly so from a larger supercell of 160 atoms", "program": "VASP 6.6.1 for the supercells and the alignment of the band edges, and our DFT code for the host's permittivities, gap in HSE06 and competing phases, with our own scripts for the search, the relaxations and the size correction", "known_error": "As it's run here, against 16 measured levels of s and p elements on a site (12 in Si or Ge), this method was 0.09 eV off on average, or 7% of the gap (34% at worst), where guessing mid-gap is 31% off. That passed our mark. It gave no value for 2 more. The tests of the method as it's run here weren't blind: the calculation, and our rules for which values count, were refined after results on those cases had been seen, though nothing was fitted to them. Formation energies were checked only for 8 interstitial 3d metals in Si, and were 0.43 eV (16%) from measured ones on average, and mostly too low.", "formation_energies": "They are VASP's, all lowered by 0.29 eV, which is our DFT code's difference from it on single points at a charge of 0, each with its own elements. That is because VASP's PAW files here are lighter. For these runs in our DFT code, VASP's structures were stretched evenly by 0.67% in length, to its own lattice for this crystal."}, "values": {"host_band_gap_in_HSE06_eV": 5.45, "stable_charges": [0, -2], "transition_levels": [{"charges": "0/-2", "above_valence_band_eV": 4.78, "below_conduction_band_eV": 0.67}], "formation_energy_with_fermi_level_at_valence_band_top_eV": {"0": 0.31, "-1": 5.44, "-2": 9.86}, "formation_energy_with_fermi_level_in_mid_gap_eV": 0.31, "growth_for_these_energies": {"favours_the_defect": "most", "chemical_potentials_from_elements_at_0_K_eV": {"In": -2.99, "Dy": -7.83}, "in_equilibrium_with": ["solid DyInO₃ from the Materials Project"]}, "capture_of_a_carrier": {"charge_before": -2, "captures": "hole", "zero_phonon_line_eV": 4.42, "relaxation_energy_eV": 1.33, "mean_phonon_energy_meV": 42, "huang_rhys_factor": 31.8, "classical_barrier_to_nonradiative_capture_eV": 1.79, "emission_peak_if_radiative_eV": 3.09, "emission_width_at_300_K_eV": 0.68}}, "bader_charges": {"method": "Bader's partition of r²SCAN's density in our DFT code, on VASP's structures and spins, in units of e. They are usually much smaller than formal charges. For these runs in our DFT code, VASP's structures were stretched evenly by 0.67% in length, to its own lattice for this crystal.", "by_the_cell's_charge": {"0": {"guest": 1.93, "atom_that_it_replaces": 2.17, "nearest_neighbours": [{"element": "O", "count": 6, "mean_charge": -1.41, "in_the_perfect_crystal": -1.44}]}, "−2": {"guest": 0.77, "atom_that_it_replaces": 2.17, "nearest_neighbours": [{"element": "O", "count": 6, "mean_charge": -1.42, "in_the_perfect_crystal": -1.44}]}}}, "second_code": {"method": "Our DFT code repeated the stable states in r²SCAN as single points on VASP's structures and spins, with its own PAW files and its own energies of the elements. It then searched each for a lower electronic state, with the spin free and the atoms held. The structures, the band edges, any change in a larger supercell and any hydrogen-like estimate are taken from the first calculation, so those aren't checked. For these runs in our DFT code, VASP's structures were stretched evenly by 0.67% in length, to its own lattice for this crystal. For a localised carrier only the closed shell at its structure was repeated, since its energy is taken from that.", "levels_above_valence_band": {"(0/−2)": {"VASP_eV": 4.78, "dft_eV": 4.76, "difference_as_percent_of_the_gap": -0.3}}, "formation_energy_from_the_elements_in_mid_gap": {"VASP_eV": 5.43, "dft_eV": 5.15, "difference_as_percent": -5.3}, "search_by_charge": {"0": "It found no state more than 0.05 eV lower.", "−2": "It found no state more than 0.05 eV lower."}}, "g0w0": {"method": "Our DFT code ran G₀W₀ from r²SCAN, without spin–orbit coupling, on the host's own cell, with a k-mesh of 2×2×2, and on the defect's closed shells, with the supercell's 80 sites and one k-point. A closed shell's quasiparticle gives the level with the atoms held, and our own code corrects that for the cell's size, taking its charge as a point. VASP's energy of the relaxation that follows is added where an electron leaves, and subtracted where one arrives. A level that takes several electrons at once is the mean of its steps. These levels weren't converged in the cell's size or checked against measurements, and a d or f level can depend strongly on the functional from which G₀W₀ starts.", "host's_gap_eV": 5.9, "levels": {"(0/−2)": {"r²SCAN's_level_as_percent_of_HSE06's_gap": 88, "G₀W₀'s_level_above_its_valence_band_eV": 4.96, "as_percent_of_its_gap": 84, "steps": [{"from_charge": 0, "to_charge": -1, "G₀W₀'s_level_with_the_atoms_held_eV": 5.98, "r²SCAN's_relaxation_energy_eV": 0.51, "change_in_a_larger_supercell_eV": -0.02}, {"from_charge": -2, "to_charge": -1, "G₀W₀'s_level_with_the_atoms_held_eV": 3.19, "r²SCAN's_relaxation_energy_eV": 1.33, "change_in_a_larger_supercell_eV": -0.06}]}}}}, "HSE06": {"method": {"name": "HSE06 supercell at one k-point, with the atoms relaxed from where r²SCAN left them after a search in PBEsol, and corrected for its size, with r²SCAN's changes of energy in a larger supercell of 160 atoms", "program": "Our DFT code, after the semilocal runs in VASP 6.6.1, with our own scripts for the search, the relaxations and the size correction", "known_error": "As it's run here, against 18 measured levels of s and p elements on a site (13 in Si or Ge), this method was 0.08 eV off on average, or 9% of the gap (36% at worst), and mostly too high, where guessing mid-gap is 32% off. That passed our mark. The tests of the method as it's run here weren't blind: the calculation, and our rules for which values count, were refined after results on those cases had been seen, though nothing was fitted to them."}, "values": {"host_band_gap_eV": 5.46, "stable_charges": [0, -2], "further_charges_may_be_stable": true, "transition_levels": [{"charges": "0/-2", "above_valence_band_eV": 4.92, "below_conduction_band_eV": 0.54}]}}, "DD-RSH-CAM": {"method": {"name": "DD-RSH-CAM supercell at one k-point, with the atoms relaxed from where r²SCAN left them after a search in PBEsol, and corrected for its size, with r²SCAN's changes of energy in a larger supercell of 160 atoms", "program": "Our DFT code, after the semilocal runs in VASP 6.6.1, with our own scripts for the search, the relaxations and the size correction", "known_error": "As it's run here, against 16 measured levels of s and p elements on a site (13 in Si or Ge), this method was 0.10 eV off on average, or 10% of the gap (42% at worst), and mostly too high, where guessing mid-gap is 31% off. That passed our mark. It gave no value for 2 more. The tests of the method as it's run here weren't blind: the calculation, and our rules for which values count, were refined after results on those cases had been seen, though nothing was fitted to them."}, "values": {"host_band_gap_eV": 6.73, "stable_charges": null, "transition_levels": [{"charges": "+1/0", "above_valence_band_eV": null, "below_conduction_band_eV": null}, {"charges": "0/-2", "above_valence_band_eV": 5.99, "below_conduction_band_eV": 0.73}]}}}, "agreement": "The functionals r²SCAN and HSE06 agree that this defect can turn negative (an acceptor level), and that it is stable at a charge of 0 and −2. A level counts here however deep it is, and needn't dope the crystal. Further charges may be stable in HSE06. The defect has no settled list of charges in DD-RSH-CAM. The one level that can be compared is (0/−2): r²SCAN, HSE06 and DD-RSH-CAM put it 88%, 90% and 89% of the way up their gaps, and differ by 2% of the gap. Levels that aren't settled in DD-RSH-CAM are left out of this comparison, and may differ more. These results aren't independent: the hybrids start from r²SCAN's structures and spins, or from each other's, and try no other charge, and r²SCAN takes HSE06's band edges.", "formation_energy_from_the_elements_in_mid_gap": {"about": "The guest comes from its element at 0 K, and any atom that it replaces returns to its own, so no compound limits their chemical potentials. The Fermi level is in the middle of HSE06's gap, and each method has its own lowest charge there. The elements have r²SCAN's structures and magnetic orders in each method, but for weak moments and moves worth under 0.05 eV, and any change that r²SCAN found in a larger supercell is added in each. Unless it's noted otherwise, the r²SCAN and rev-vdW-DF2 values are VASP's, shifted by our DFT code's difference from it on single points in r²SCAN. The HSE06 value comes from the same code and supercells as its levels, with no dispersion forces. The rev-vdW-DF2 value comes from single points in VASP on r²SCAN's structures and spins, at each charge within 0.5 eV of the lowest in r²SCAN. HSE06's and rev-vdW-DF2's formation energies haven't been checked against measurements. The shift of VASP's values is 0.29 eV downwards. The 4f electrons of Dy are held in the core, in the metal too, which may move all these values alike by some tenths of an eV.", "r²SCAN": {"program": "VASP, shifted towards our DFT code", "charge": 0, "energy_eV": 5.15}, "HSE06": {"no_value": "It isn't settled in this method."}, "rev-vdW-DF2": {"program": "VASP, shifted towards our DFT code", "charge": 0, "energy_eV": 5.14}, "agreement": {"on_the_sign": "they agree", "spread_eV": 0.01, "spread_as_percent_of_the_mean_size": 0}}, "explaining_quantities": {"about": "These are for the first supercell, and the charges that came out stable, except those whose energy is only an estimate. Each functional relaxes from the last one's structure, and stops once it's predicted to gain under 8 meV more (16 in r²SCAN, after its first step), so distances may be a few hundredths of an Å off its own minimum, or still the last one's. One k-point can split bonds that should be equal, by as much as 6% for a soft centre in a narrow gap, and so a splitting of that size doesn't show a real distortion. A guest's move off its site may be false too. Orbitals are Kohn–Sham ones at the supercell's one k-point, which misses the band edges, and count from that functional's own valence-band top with no correction for the cell's charge, so they aren't transition levels. The nearest atoms needn't all be bonded.", "host_band_edges_on_r²SCAN's_structure_with_the_mean_potentials_aligned": {"r²SCAN": {"valence_band_top_eV": 0.0, "conduction_band_bottom_eV": 4.52}, "HSE06": {"valence_band_top_eV": -0.75, "conduction_band_bottom_eV": 4.7}}, "host_static_permittivity_in_r²SCAN_principal_values": [12.7, 12.7, 12.7], "r²SCAN": {"moments_and_shares": "within VASP's atomic spheres", "nearest_atoms_of_the_replaced_atom_Å": {"O": [2.28, 2.28, 2.28, 2.28, 2.28, 2.28]}, "by_charge": {"+1": {"is_settled": false, "nearest_atoms_Å": {"O": [2.18, 2.21, 2.21, 2.22, 2.22, 2.29]}, "guest_off_its_site_Å": 0.1, "largest_move_of_a_host_atom_Å": 0.2, "percent_of_the_trapped_carrier_on_the_guest": 0}, "0": {"nearest_atoms_Å": {"O": [2.23, 2.23, 2.23, 2.23, 2.23, 2.23]}, "guest_off_its_site_Å": 0.0, "largest_move_of_a_host_atom_Å": 0.06, "the_cell's_moment_μB": 0, "highest_filled_orbital": {"eV": -0.03, "percent_on_the_guest": 0}, "lowest_empty_orbital": {"eV": 4.54, "percent_on_the_guest": 20}}, "-2": {"nearest_atoms_Å": {"O": [2.57, 2.6, 2.6, 2.61, 2.62, 2.65]}, "guest_off_its_site_Å": 0.33, "largest_move_of_a_host_atom_Å": 0.47, "the_cell's_moment_μB": 0, "highest_filled_orbital": {"eV": 2.63, "percent_on_the_guest": 44}, "lowest_empty_orbital": {"eV": 5.0, "percent_on_the_guest": 8}}}}, "HSE06": {"moments_and_shares": "Hirshfeld's and Voronoi's, in our DFT code", "nearest_atoms_of_the_replaced_atom_Å": {"O": [2.28, 2.28, 2.28, 2.28, 2.28, 2.28]}, "by_charge": {"+2": {"is_settled": false, "nearest_atoms_Å": {"O": [2.08, 2.08, 2.17, 2.19, 2.21, 2.22]}, "guest_off_its_site_Å": 0.36, "largest_move_of_a_host_atom_Å": 0.81, "the_cell's_moment_μB": 0, "highest_filled_orbital": {"eV": -0.08, "percent_on_the_guest": 0}, "lowest_empty_orbital": {"eV": 4.62, "percent_on_the_guest": 1}}, "0": {"nearest_atoms_Å": {"O": [2.21, 2.21, 2.21, 2.21, 2.21, 2.21]}, "guest_off_its_site_Å": 0.0, "largest_move_of_a_host_atom_Å": 0.08, "the_cell's_moment_μB": 0, "highest_filled_orbital": {"eV": -0.02, "percent_on_the_guest": 1}, "lowest_empty_orbital": {"eV": 5.56, "percent_on_the_guest": 9}}, "-2": {"nearest_atoms_Å": {"O": [2.55, 2.56, 2.57, 2.59, 2.6, 2.6]}, "guest_off_its_site_Å": 0.46, "largest_move_of_a_host_atom_Å": 0.49, "the_cell's_moment_μB": 0, "highest_filled_orbital": {"eV": 3.08, "percent_on_the_guest": 41}, "lowest_empty_orbital": {"eV": 5.97, "percent_on_the_guest": 5}}}}, "DD-RSH-CAM": {"moments_and_shares": "Hirshfeld's and Voronoi's, in our DFT code", "nearest_atoms_of_the_replaced_atom_Å": {"O": [2.28, 2.28, 2.28, 2.28, 2.28, 2.28]}, "by_charge": {"+2": {"is_settled": false, "nearest_atoms_Å": {"O": [2.07, 2.07, 2.16, 2.17, 2.19, 2.2]}, "guest_off_its_site_Å": 0.35, "largest_move_of_a_host_atom_Å": 0.83, "the_cell's_moment_μB": 0, "highest_filled_orbital": {"eV": -0.08, "percent_on_the_guest": 0}, "lowest_empty_orbital": {"eV": 6.37, "percent_on_the_guest": 1}}, "+1": {"is_settled": false, "nearest_atoms_Å": {"O": [2.12, 2.17, 2.17, 2.18, 2.18, 2.3]}, "guest_off_its_site_Å": 0.14, "largest_move_of_a_host_atom_Å": 0.25, "the_cell's_moment_μB": 1, "moment_on_the_guest_μB": 0.0, "highest_filled_orbital": {"eV": -0.04, "percent_on_the_guest": 1}, "lowest_empty_orbital": {"eV": 3.51, "percent_on_the_guest": 1}}, "0": {"is_settled": false, "nearest_atoms_Å": {"O": [2.2, 2.2, 2.2, 2.2, 2.2, 2.2]}, "guest_off_its_site_Å": 0.0, "largest_move_of_a_host_atom_Å": 0.1, "the_cell's_moment_μB": 0, "highest_filled_orbital": {"eV": -0.01, "percent_on_the_guest": 1}, "lowest_empty_orbital": {"eV": 6.91, "percent_on_the_guest": 6}}, "-2": {"is_settled": false, "nearest_atoms_Å": {"O": [2.53, 2.53, 2.56, 2.57, 2.61, 2.61]}, "guest_off_its_site_Å": 0.42, "largest_move_of_a_host_atom_Å": 0.49, "the_cell's_moment_μB": 0, "highest_filled_orbital": {"eV": 3.6, "percent_on_the_guest": 43}, "lowest_empty_orbital": {"eV": 7.26, "percent_on_the_guest": 5}}}}}, "structure": {"host": {"relaxed_in": "r²SCAN", "relaxed_by": "VASP 6.6.1", "cell": {"a": 10.599}, "sites": [["Dy", "8a", 0, 0, 0], ["Dy", "24d", 0.2823, 0, 0.25], ["O", "48e", 0.0986, 0.1412, 0.6295]], "starting_structure": "a calculated one from the Materials Project"}, "defect_in_r²SCAN": {"supercell_vectors_Å": [[0.0, 0.0, -10.599], [0.0, 10.599, 0.0], [10.599, 0.0, 0.0]], "the_16_nearest_atoms_from_the_guest_by_charge_Å": {"+1, not settled": [["O", -0.99, 1.44, 1.3], ["O", 1.51, 1.21, -1.07], ["O", -1.44, -1.39, 0.93], ["O", 1.39, -1.05, 1.37], ["O", -1.32, 0.94, -1.52], ["O", 0.91, -1.6, -1.36], ["Dy", -2.26, -0.06, 2.57], ["Dy", -2.62, 2.24, -0.07], ["Dy", 0.04, -2.69, 2.22], ["Dy", 0.02, 2.57, -2.37], ["Dy", 2.73, -2.37, -0.02], ["Dy", 2.39, -0.01, -2.77], ["Dy", 0.05, 2.59, 2.92], ["Dy", 2.69, 2.91, -0.06], ["Dy", 3.02, -0.04, 2.58], ["Dy", -2.61, -3.03, -0.08]], "0": [["O", 1.35, -0.99, 1.47], ["O", 1.47, 1.35, -1.0], ["O", -1.0, 1.47, 1.35], ["O", -1.35, 0.99, -1.47], ["O", 1.0, -1.47, -1.35], ["O", -1.47, -1.35, 0.99], ["Dy", 2.28, 0.01, -2.63], ["Dy", -2.29, -0.01, 2.63], ["Dy", -2.63, 2.29, 0.01], ["Dy", 2.63, -2.29, -0.01], ["Dy", 0.01, -2.63, 2.29], ["Dy", -0.01, 2.63, -2.29], ["Dy", 2.98, 0.01, 2.64], ["Dy", 0.01, 2.64, 2.98], ["Dy", -2.98, -0.01, -2.64], ["Dy", 2.64, 2.98, 0.01]], "-2": [["O", -1.56, -1.35, 1.52], ["O", -0.99, 1.79, 1.6], ["O", 1.62, -0.99, 1.77], ["O", -1.36, 1.56, -1.6], ["O", 1.56, -1.59, -1.38], ["O", 1.82, 1.64, -1.03], ["Dy", 0.16, -2.45, 2.51], ["Dy", -2.44, 2.53, 0.13], ["Dy", 2.53, 0.15, -2.46], ["Dy", -2.15, 0.23, 2.85], ["Dy", 2.87, -2.15, 0.21], ["Dy", 0.24, 2.86, -2.16], ["Dy", -2.45, -2.8, 0.19], ["Dy", -2.8, 0.22, -2.47], ["Dy", 0.22, -2.46, -2.82], ["O", -3.59, -1.18, -0.87]]}}}, "notes": {"on all the methods": ["Charges from +2 to −2 were calculated, in a supercell of 80 atoms whose images lie 10.6 Å apart. There, at one mean-value k-point, away from Γ, VASP relaxed 73 defect structures with PBEsol, and then, with r²SCAN, the best at each charge that the defect held. A relaxation stops, often at its first step in the second functional, once it is predicted to gain under 4 meV more in the first or 8 meV in the second (16 after its first step), and that gain is counted. One that runs out of steps may have up to 50 meV left. The size correction (after Kumagai and Oba) uses a static permittivity of 12.7. Of the structures in PBEsol, 24 began from random distortions on the reported site, at charges of +2, 0, −1 and −2, and twelve of these came to no usable end. Where PBEsol left other forms near the best there, the lowest few were relaxed in r²SCAN too. Last, four in PBEsol began from the best structure of a nearby charge. That stage found no clearly lower state that is counted. Each of two sites of Dy had its own search through the charges. The numbers here are for the site Dy1, on which the defect costs least in r²SCAN, to within 0.1 eV, in mid-gap.", "The levels on the other site are only for information, and are from r²SCAN's energies in the first supercell, counted from HSE06's valence-band top. On Dy2 it costs 0.10 eV more in mid-gap, and has (+2/+1) unsettled at 0.19 eV; (+1/0) at 0.70 eV; (0/−2) at 4.96 eV.", "An electron that might trap itself beside it wasn't sought.", "Only the nearest neighbours are listed, so longer bonds may be left out.", "An element's sites are numbered in the order in which the structure lists them.", "Every value leaves out spin–orbit coupling, which in r²SCAN narrows the host's gap by 0.02 eV (0%).", "The host was relaxed with its symmetry kept. On a coarser k-mesh that both codes took, VASP's gap with the supercell's PAW files differs from our DFT code's in HSE06 by +0.041 eV (+0.7%), and in DD-RSH-CAM by +0.044 eV (+0.7%). The conduction-band bottom is set by our DFT code's gap, so depths below it from VASP's cells would change by as much against VASP's own.", "DD-RSH-CAM's share of exact exchange comes from the electronic permittivity in r²SCAN, and wasn't made self-consistent. Fitted to the screening in the random-phase approximation on r²SCAN's bands, its inverse range is 1.41 Å⁻¹.", "The search can still miss a lower structure. In 91 settled defects of a random sample, twelve further random starting structures at each charge that they held lowered the least energy at some Fermi level by over 0.1 eV in 11, in r²SCAN's first supercell. The median of those falls was 0.4 eV (17% of the gap), and the largest 1.9 eV. Counting unstable charges too, 27 of 424 states fell by over 0.1 eV. This record's values include no such further random structures.", "Our DFT code ran the hybrids, and any G₀W₀, on VASP's lattice, where its own r²SCAN has this crystal under a pressure of 3.3 GPa. ", "To scale any error here, 0.1 eV is 1.8% of this crystal's gap in HSE06. The tests and other runs of ours that the methods' notes cite mostly used earlier builds of the programs."], "on r²SCAN": ["Aligned by the mean electrostatic potential, HSE06's valence-band top lies 0.75 eV below r²SCAN's, and its conduction-band bottom 0.18 eV above r²SCAN's, whose gap is 4.52 eV with the supercell's settings. The 4f electrons of Dy are held in the core, so any band edge, level or trapping that they would bring is left out. Unless it is said below, a deep level stays put while those edges move, so its depth changes by that edge's shift.", "With r²SCAN, VASP also relaxed the states that are stable or nearly so in a larger supercell, of 160 atoms whose images lie 15.0 Å apart, and corrected them likewise. That changed their energies by −0.01 eV at +1 with the hole trapped, 0.00 eV at 0, −0.02 eV at −1 and −0.09 eV at −2. The results include those changes, while the structures and the relaxation that follows a capture are the first cell's. Any other charge takes the change of the nearest one that was repeated without a trapped carrier. Counting from the valence-band top, the first cell alone gave (+1/0) at 0.56 eV; (0/−2) at 4.82 eV. Not all of that is settled.", "The level (0/−2) takes more than one electron at once (negative U), and there the charge −1 lies 0.36 eV higher.", "At a charge of 0, it has 6 O at 2.23 Å, where Dy had 6 O at 2.28 Å. At a charge of −2, it has 6 O at 2.57 to 2.65 Å, where Dy had 6 O at 2.28 Å, and lies 0.3 Å off the site. At a charge of +1 the defect has the localised hole. 63% of its orbital is on one O, with 10% on another O nearby. The first O's bond to In, of 2.23 Å, lengthens by 0.06 Å, and its 3 bonds to Dy, of 2.25 to 2.34 Å, lengthen by between 0.07 and 0.25 Å.", "At a charge of +2 it or the atoms near it can rearrange, but the best such structure that was found misses being stable by 0.33 eV where it comes nearest: it has 6 O at 2.10 to 2.23 Å, where Dy had 6 O at 2.28 Å, and lies 0.4 Å off the site, and 2 O atoms have moved 0.6 to 0.7 Å off their sites.", "At a charge of −2 the defect can capture a hole from the valence-band top, which frees 4.42 eV. The atoms then move, by 4.6 amu^½ Å in mass-weighted distance, and give 1.33 eV to phonons, so the emission peaks at 3.09 eV. Of that relaxation, 0.31 eV is the correction for the cell's size, mostly for the ions' polarisation beyond it. The motion and its forces are only those within the cell. By the forces that set off that motion, the phonons' mean energy is 42 meV, and so the Huang–Rhys factor is 32. That makes the band 0.56 eV wide at half its height in the cold, and 0.68 eV at 300 K. The two states' parabolas cross 1.8 eV up, which is the classical barrier to capture without light. Any error in HSE06's gap passes into these energies. This capture is at the level (−1/−2), 4.42 eV above the valence-band top and 1.03 eV below the conduction-band bottom. That isn't among the levels above, since the state at a charge of −1 misses being stable by 0.36 eV where it comes nearest. In that state, with one unpaired electron and 45% of the atoms' spin on one In, it has 6 O at 2.39 Å, where Dy had 6 O at 2.28 Å. Stiff modes rule the phonons' mean energy, so the Huang–Rhys factor is a lower bound. The hole is taken from its band's edge, though by this method it first traps itself in this crystal, by 0.48 eV, which would lower the zero-phonon line by as much. In our tests of an earlier version of this method in GaN, emission peaks were 0.15 to 0.9 eV too low, or 4 to 26% of its gap.", "A hole traps itself beside it by 0.57 eV, and in the perfect crystal by 0.48 eV, so the defect hardly binds it, and the energy and levels at a charge of +1 aren't counted.", "These numbers aren't settled, and are only for information. With the Fermi level at the valence-band top, the formation energy came out at 0.07 eV at a charge of +2 and −0.26 eV at +1. A localised carrier's energy is from an orbital of the distorted cell without it, and moves with its band edge from r²SCAN to HSE06. Counted from the valence-band top, the runs put the level (+1/0) at 0.57 eV.", "O₂ is taken as no richer than at 1000 K and 1 bar, and all else is at 0 K. With the Fermi level less than 0.52 eV below the conduction-band bottom its energy is below zero, so it would form until it had pushed the Fermi level back.", "HSE06 often makes so wide a gap too narrow, by a few tenths of an eV or, in the widest, by over 2 eV, so levels may lie further from one edge or both than is given, and one just inside the true gap may be missed. The edges' error also passes into the formation energies of charged states, and of those with a shallow or localised carrier.", "The chemical potentials rest on energies at 0 K in r²SCAN, by our DFT code, of the elements, the host and any competing phases, each relaxed within its symmetry and searched for lower magnetic states in small cells. Those phases were picked from lists of known and predicted crystals by earlier calculations and learned potentials' estimates, so one may have been missed. Unmeasured cells that seem to be only the host with a little of the guest weren't counted.", "The formation energy depends only on the difference between the two chemical potentials, and other pairs may give the same.", "The potentials depend on a compound of which our lists have no measured structure. If it isn't really so stable, the defect would usually cost less.", "In our DFT code's runs too the 4f electrons of Dy were held in the core, which can put a potential that is counted from the metal some tenths of an eV off."], "on HSE06": ["Our DFT code then relaxed the perfect cell and five of the defect's structures in HSE06, on the same lattice. The perfect cell's atoms hardly moved. The valence-band top and the gap of 5.46 eV are HSE06's by our DFT code for the crystal's own cell, whose atoms were relaxed likewise, but on a k-mesh and with its symmetry kept. That widened the gap by 0.01 eV. The 4f electrons of Dy are held in the core, so any band edge, level or trapping that they would bring is left out.", "The study in r²SCAN has these doubts. A hole traps itself beside it by 0.57 eV, and in the perfect crystal by 0.48 eV, so the defect hardly binds it, and the energy and levels at a charge of +1 aren't counted. The hybrid started only from its structures, so a level beside a charge of +1 isn't settled here either.", "At a charge of +2, some of the holes are in a bond between the host's own O atoms. In HSE06 the lowest such bond that we found in the perfect crystal, calculated likewise, has its own level (+2/0) 0.40 eV above the valence-band top. The defect's state in HSE06 lies 0.42 eV higher than it would with such holes in such bonds far away (by that bond's energy in the first supercell), so they are taken as the host's, and that method counts no charge from +2 up. Whether a charge more positive than 0 is stable isn't known.", "At each structure's end our DFT code searched for a lower electronic state, with the net spin free. The atoms were held in that search, so it can miss a state that is lower only once they have moved. For the states that count it found none more than 0.03 eV lower.", "With r²SCAN, VASP also relaxed the states that are stable or nearly so in a larger supercell, of 160 atoms whose images lie 15.0 Å apart, and corrected them likewise. That changed their energies by −0.01 eV at +1, 0.00 eV at 0, −0.02 eV at −1 and −0.09 eV at −2. HSE06 wasn't run in that cell, and its energies at those charges are given the same changes. Any other charge takes the change of the nearest one that was repeated without a trapped carrier. Where its own hole is spread and not trapped, that state takes the change of the one without it.", "As the Fermi level rises through the gap, the defect's charge seems to go from +2 to 0, then −2. (+2/0) isn't settled, and came out 0.20 eV above the valence-band top and 5.27 eV below the conduction-band bottom. It takes more than one electron at once, but there the charge +1 lies 0.00 eV higher, so near that a negative U isn't shown. (0/−2) lies 4.92 eV above the valence-band top and 0.54 eV below the conduction-band bottom. It takes more than one electron at once (negative U), and there the charge −1 lies 0.40 eV higher.", "Counting from the valence-band top, the study from r²SCAN's energies, in HSE06's gap of 5.45 eV on r²SCAN's structure, has (+1/0) at 0.57 eV; (0/−2) at 4.78 eV. That study's energy at a charge of +1 isn't plain r²SCAN's, whose self-interaction tends to spread a carrier. The trapped hole's energy is taken from its orbital, as calculated in the same structure without that carrier. Not all of that study's levels are settled.", "At a charge of 0, it has 6 O at 2.21 Å, where Dy had 6 O at 2.28 Å. At a charge of +2, it has 6 O at 2.08 to 2.22 Å, where Dy had 6 O at 2.28 Å, and lies 0.4 Å off the site, and 2 O atoms have moved 0.6 to 0.8 Å off their sites, and two O have formed a bond of 1.52 Å. At a charge of −2, it has 6 O at 2.55 to 2.60 Å, where Dy had 6 O at 2.28 Å, and lies 0.5 Å off the site.", "The defect's own relaxation in HSE06 gained 0.07 eV at +2, 0.02 eV at +1, 0.02 eV at 0, 0.01 eV at −1 and 0.04 eV at −2. With self-interaction taken out, the study in r²SCAN traps a hole 0.57 eV from the valence-band top, at a charge of +1. Methods can differ by half an eV or more on such a carrier, even on one structure.", "The following capture's numbers are only for information, and aren't settled, since one of its two states isn't counted as stable. At a charge of −2 the defect can capture a hole from the valence-band top, which frees 4.52 eV. The atoms then move, by 5.8 amu^½ Å in mass-weighted distance, and give 1.44 eV to phonons, so the emission peaks at 3.07 eV. Of that relaxation, 0.33 eV is the correction for the cell's size, mostly for the ions' polarisation beyond it. The motion and its forces are only those within the cell. By the forces that set off that motion, the phonons' mean energy is 41 meV, and so the Huang–Rhys factor is 35. That makes the band 0.57 eV wide at half its height in the cold, and 0.70 eV at 300 K. The two states' parabolas cross 1.6 eV up, which is the classical barrier to capture without light. Any error in HSE06's gap passes into these energies. This capture is at the level (−1/−2), 4.52 eV above the valence-band top and 0.95 eV below the conduction-band bottom. That isn't among the levels above, since the state at a charge of −1 misses being stable by 0.40 eV where it comes nearest. In that state, with one unpaired electron and 38% of the atoms' spin on one In, it has 6 O at 2.37 Å, where Dy had 6 O at 2.28 Å.", "That near the valence-band top, and at so high a charge, (+2/0) may not lie in the gap at all, given the error of the correction for the cell's size.", "HSE06 often makes so wide a gap too narrow, by a few tenths of an eV or, in the widest, by over 2 eV, so levels may lie further from one edge or both than is given, and one just inside the true gap may be missed.", "This In has no valence electron left to give once the defect's charge is 0, so at +2 the further holes are on the host's atoms."], "on DD-RSH-CAM": ["Our DFT code then relaxed the perfect cell and five of the defect's structures in DD-RSH-CAM, on the same lattice. The perfect cell's atoms hardly moved. The valence-band top and the gap of 6.73 eV are DD-RSH-CAM's by our DFT code for the crystal's own cell, whose atoms were relaxed likewise, but on a k-mesh and with its symmetry kept. That narrowed the gap by 0.01 eV. The 4f electrons of Dy are held in the core, so any band edge, level or trapping that they would bring is left out. DD-RSH-CAM's share of exact exchange falls from 100% at short range to 25% at long range, which is the inverse of the crystal's electronic permittivity, and is half way between at 0.3 Å.", "The study in r²SCAN has these doubts. A hole traps itself beside it by 0.57 eV, and in the perfect crystal by 0.48 eV, so the defect hardly binds it, and the energy and levels at a charge of +1 aren't counted. The hybrid started only from its structures, so a level beside a charge of +1 isn't settled here either.", "At a charge of +2, some of the holes are in a bond between the host's own O atoms. In DD-RSH-CAM the lowest such bond that we found in the perfect crystal, calculated likewise, has its own level (+2/0) 1.36 eV above the valence-band top. The defect's state in DD-RSH-CAM lies 0.38 eV higher than it would with such holes in such bonds far away (by that bond's energy in the first supercell), so they are taken as the host's, and that method counts no charge from +2 up. Whether a charge more positive than +1 is stable isn't known.", "At each structure's end our DFT code searched for a lower electronic state, with the net spin free. The atoms were held in that search, so it can miss a state that is lower only once they have moved. For the states that count it found none more than 0.03 eV lower.", "With r²SCAN, VASP also relaxed the states that are stable or nearly so in a larger supercell, of 160 atoms whose images lie 15.0 Å apart, and corrected them likewise. That changed their energies by −0.01 eV at +1, 0.00 eV at 0, −0.02 eV at −1 and −0.09 eV at −2. DD-RSH-CAM wasn't run in that cell, and its energies at those charges are given the same changes. Any other charge takes the change of the nearest one that was repeated without a trapped carrier. Where its own hole is spread and not trapped, that state takes the change of the one without it.", "As the Fermi level rises through the gap, the defect's charge seems to go from +2 to +1, then 0, then −2. (+2/+1) isn't settled, and came out 1.02 eV above the valence-band top and 5.71 eV below the conduction-band bottom. (+1/0) isn't settled, and came out 1.34 eV above the valence-band top and 5.39 eV below the conduction-band bottom. (0/−2) lies 5.99 eV above the valence-band top and 0.73 eV below the conduction-band bottom. It takes more than one electron at once (negative U), and there the charge −1 lies 0.46 eV higher.", "Counting from the valence-band top, the study from r²SCAN's energies, in HSE06's gap of 5.5 eV, has (+1/0) at 0.57 eV; (0/−2) at 4.78 eV. That puts (+1/0) 4.88 eV and (0/−2) 0.67 eV below HSE06's conduction-band bottom. That study's energy at a charge of +1 isn't plain r²SCAN's, whose self-interaction tends to spread a carrier. The trapped hole's energy is taken from its orbital, as calculated in the same structure without that carrier. Not all of that study's levels are settled.", "At a charge of 0, it has 6 O at 2.20 Å, where Dy had 6 O at 2.28 Å. At a charge of +1, with one unpaired electron and 84% of the atoms' spin on one O, it has 6 O at 2.12 to 2.30 Å, where Dy had 6 O at 2.28 Å. At a charge of +2, it has 6 O at 2.07 to 2.20 Å, where Dy had 6 O at 2.28 Å, and lies 0.4 Å off the site, and 2 O atoms have moved 0.6 to 0.8 Å off their sites, and two O have formed a bond of 1.49 Å. At a charge of −2, it has 6 O at 2.53 to 2.61 Å, where Dy had 6 O at 2.28 Å, and lies 0.4 Å off the site.", "The defect's own relaxation in DD-RSH-CAM gained 0.13 eV at +2, 0.09 eV at +1, 0.04 eV at 0, 0.03 eV at −1 and 0.06 eV at −2. With self-interaction taken out, the study in r²SCAN traps a hole 0.57 eV from the valence-band top, at a charge of +1. Methods can differ by half an eV or more on such a carrier, even on one structure.", "The following capture's numbers are only for information, and aren't settled, since its level isn't. At a charge of +1 the defect can capture an electron from the conduction-band bottom, which frees 5.39 eV. The atoms then move, by 3.5 amu^½ Å in mass-weighted distance, and give 1.37 eV to phonons, so the emission peaks at 4.02 eV. Of that relaxation, 0.32 eV is the correction for the cell's size, mostly for the ions' polarisation beyond it. The motion and its forces are only those within the cell. By the forces that set off that motion, the phonons' mean energy is 45 meV, and so the Huang–Rhys factor is 31. That makes the band 0.58 eV wide at half its height in the cold, and 0.70 eV at 300 K. The two states' parabolas cross 2.9 eV up, which is the classical barrier to capture without light. Any error in DD-RSH-CAM's gap passes into these energies.", "In our tests on oxides of Zn, Cd or main-group metals, DD-RSH-CAM's gap was usually wider than the measured one, in nine of them by 0.7 eV on average. So this gap may be too wide, and levels may lie nearer one edge or both than is given.", "The search can miss holes that are trapped on separate anions, and the hybrid was given a further start for them only where its notes say so, on one choice of atoms. So a state with several holes may lie lower than any here, by some tenths of an eV or more, which would move or add levels on the valence band's side.", "This In has no valence electron left to give once the defect's charge is 0, so at +2 the further holes are on the host's atoms."]}, "run_times": ["HSE06 single point, with a search for lower states, in our DFT code, 2 runs (80 atoms): 390 to 663 s each on 8 vCPUs (AMD EPYC, Intel Xeon).", "HSE06 relaxation, with a search for lower states, in our DFT code, 6 runs (80 atoms): 262 to 1,377 s each on 8 vCPUs (AMD EPYC, Intel Xeon).", "HSE06 band edges of the host in our DFT code (40 atoms): 62 s on 16 vCPUs (AMD EPYC).", "HSE06 relaxation of the host's own cell in our DFT code (40 atoms): 125 s on 8 vCPUs (AMD EPYC).", "HSE06 band edges of the host in our DFT code (40 atoms): 200 s on 8 vCPUs (Intel Xeon).", "DD-RSH-CAM single point, with a search for lower states, in our DFT code, 2 runs (80 atoms): 245 to 574 s each on 8 vCPUs (AMD EPYC).", "DD-RSH-CAM relaxation, with a search for lower states, in our DFT code, 6 runs (80 atoms): 232 to 2,492 s each on 8 vCPUs (AMD EPYC, Intel Xeon).", "DD-RSH-CAM band edges of the host in our DFT code (40 atoms): 78 s on 16 vCPUs (AMD EPYC).", "DD-RSH-CAM relaxation of the host's own cell in our DFT code (40 atoms): 244 s on 8 vCPUs (AMD EPYC).", "DD-RSH-CAM band edges of the host in our DFT code (40 atoms): 572 s on 8 vCPUs (Intel Xeon).", "HSE06 single point of a reference in our DFT code, 2 runs (1 to 2 atoms): 26 to 31 s each on 8 vCPUs (AMD EPYC).", "r²SCAN single point, with a search for lower states, in our DFT code, 4 runs (80 atoms): 59 to 66 s each on 8 vCPUs (AMD EPYC).", "r²SCAN single point of a reference in our DFT code, 2 runs (1 to 2 atoms): 4 s each on 8 vCPUs (AMD EPYC).", "G₀W₀ of the host in our DFT code (40 atoms): 27 s on 16 vCPUs (Intel Xeon).", "G₀W₀ of a doped supercell in our DFT code, 2 runs (80 atoms): 176 to 273 s each on 16 vCPUs (Intel Xeon)."]}